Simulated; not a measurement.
{"formula": "Sc4RhPt5", "space_group": "C2/m", "property": "optical response and colour of a metal", "method": {"name": "r²SCAN", "program": "dft", "known_error": "In our tests on 21 metals, its reflectance near 633 nm missed the measured one by 4 percentage points in the median, but by 19 to 28 in copper, TiN and AuAl₂, and in an earlier test by 38 in VN."}, "notes": ["The spectrum is that of independent particles, without local fields or spin–orbit coupling. The free electrons' damping isn't calculated, but taken as 0.1 eV. The transitions between bands are smeared by 0.1 eV, and their lifetimes, which would smooth peaks and dips, are left out.", "A reflectance is a flat surface's at normal incidence, and the colour is that of its mirror reflection in daylight. They and ε are means over polarisations. The film is free-standing and has that mean ε, and the sunlight is AM1.5G. The sphere is far smaller than the wavelength, and a value for a range is a mean over photon energy.", "The lowest plasmon is taken as the first energy at which ε₁ rises through zero with an ε₂ under 2, or under 5 if that zero is sharp. The strongest peak of energy loss can lie far higher. Over 8 eV ε₁ often grazes zero, so the plasmon can be many eV wide, and another zero could have counted. Its energy hasn't been tested against measurement."], "structure": {"cell": {"a": 14.648, "b": 4.271, "c": 5.628, "beta": 108.78}, "sites": [["Sc", "4i", 0.1947, 0, 0.1165], ["Sc", "4i", 0.4156, 0, 0.6682], ["Rh", "2a", 0, 0, 0], ["Pt", "2c", 0, 0, 0.5], ["Pt", "4i", 0.2039, 0, 0.6129], ["Pt", "4i", 0.3888, 0, 0.1563]], "relaxed_in": "r²SCAN", "starting_structure": "a calculated one from the Alexandria database"}, "values": {"unscreened_plasma_energy_of_free_electrons_eV": 3.33, "least_unscreened_plasma_energy_over_polarisations_eV": 3.25, "polarisation_of_plasmon_and_onset": "none, as they are those of the mean ε", "lowest_plasmon_eV": 12.09, "interband_onset_eV": null, "reflectance_percent": {"450 nm": 45, "550 nm": 52, "633 nm": 54, "650 nm": 54}, "permittivity_at_633_nm": {"ε1": -0.99, "ε2": 19}, "interband_ε2": {"0.5 eV": 96, "0.75 eV": 58, "1 eV": 40, "1.25 eV": 35, "1.5 eV": 25, "2 eV": 19, "3 eV": 13, "5 eV": 13}, "plasmonic_quality_−ε1/ε2_at_633_nm": 0.05, "colour_CIELAB": {"L*": 77, "a*": 0, "b*": 7, "C*": 7}, "sunlight_absorbed_by_an_opaque_piece_percent": 42, "daylight_through_a_10_nm_film_percent": 26, "width_of_hyperbolic_range_eV": 0.0, "absorption_of_a_small_sphere_in_water_um2_per_um3": {"400 to 700 nm": 16, "700 to 1350 nm": 5.0}, "mean_interband_ε2_from_800_to_2500_nm": 47}, "ground_state": {"method": "r²SCAN", "program": "dft", "energy_above_hull_meV_per_atom": 25, "magnetic_order": "none"}, "notes_on_the_results": {"notes": ["The free electrons' plasma energy is 3.33 eV (3.4 at 39° from c, 3.3 along b and 3.2 at 20° from a). The mean ε₁ first rises through zero at 2.47 eV, but with an ε₂ of 14 that is too damped to count as a plasmon. The lowest zero that is sharp, or has little loss, is the plasmon at 12.09 eV.", "The mean ε₂ of the transitions between bands is already over 1 at 0.3 eV, the lowest energy that is looked at, so no onset is given. A clear window, in which it stays under 1 just above the plasmon, is looked for only where the plasmon lies under 5 eV.", "At 633 nm, depending on the polarisation, the reflectance runs from 53 to 55%, a contrast of 3 points by the unrounded values.", "The absorption of a small sphere of it in water has no strong, clear peak between 0.5 and 5 eV, but rises to 39 μm² per μm³ by 5 eV. The sphere's plasmon needs ε₁ near −3.5 and a small ε₂.", "From 4.01 eV to 5.05 eV, ε₁ is negative for one polarisation and positive for another, and that is the widest of several such stretches. But to count as hyperbolic it has to be larger in size than ε₂ in both, and no such range is 0.05 eV wide. Within that stretch it comes nearest at 4.40 eV, where ε is −1.5 + 13i along b and 2.8 + 13i at 51° from c."]}, "run_times": {"this_property": ["r²SCAN single point with independent-particle optics (10 atoms, 384 k-points, 176 bands, k·p interpolation between the k-points): 87 s on 16 vCPUs (AMD EPYC)."]}}